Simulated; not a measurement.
{"formula": "KCuZrSe3", "space_group": "Cmcm", "property": "point defect", "of": {"defect": "Al on Zr's site"}, "method": {"name": "r²SCAN supercell at one k-point, searched from several starting structures in PBEsol, corrected for its size, and set against HSE06's band edges", "program": "VASP 6.6.1, with our DFT code for the band edges and the permittivity, and pydefect 0.10.1 for the correction", "known_error": "Twenty-four acceptors' levels were 0.26 eV from measured ones on average, and mostly too deep; formation energies were 0.5 eV off for Schottky and Frenkel pairs, nearly all in halides, and a like calculation of neutral oxygen vacancies was 0.8 eV off."}, "notes": ["Charges from +1 to −1 were calculated, in a supercell of 60 atoms whose images lie 10.2 Å apart. There, at one mean-value k-point, away from Γ, VASP relaxed eight defect structures with PBEsol, and then, with r²SCAN, the best at each charge that the defect held. A relaxation stops, often at its first step in the second functional, once it is predicted to gain under 4 meV more in the first or 8 meV in the second, and that gain is counted. One that runs out of steps may have up to 50 meV left. The size correction (after Kumagai and Oba) uses a static permittivity of 8 to 137 by axis, from our DFT code's perturbation theory with r²SCAN. That functional gives this crystal a direct gap of only 0.51 eV, so the permittivity is a rough one, from a coarse k-mesh that avoids the points of high symmetry.", "Only the nearest neighbours are listed, so longer bonds may be left out.", "The remaining notes are on the crystal's structure and ground state.", "r²SCAN puts Cu's and Ag's filled d levels too high, so such a compound's gap is typically 0.6 to 1.1 eV too narrow, and can close."], "structure": {"cell": {"a": 3.898, "b": 14.682, "c": 10.206}, "sites": [["K", "4c", 0, 0.2519, 0.25], ["Cu", "4c", 0, 0.5328, 0.25], ["Zr", "4a", 0, 0, 0], ["Se", "4c", 0, 0.9328, 0.25], ["Se", "8f", 0, 0.3765, 0.5541]], "relaxed_in": "r²SCAN", "starting_structure": "a calculated one from the Materials Project"}, "values": {"host_band_gap_eV": 1.01, "stable_charges": [0, -1], "transition_levels": [{"charges": "0/-1", "above_valence_band_eV": 0.0, "below_conduction_band_eV": 1.01, "kind": "shallow acceptor"}], "formation_energy_with_fermi_level_at_valence_band_top_eV": {"0": 1.15, "-1": 1.15}, "formation_energy_with_fermi_level_in_mid_gap_eV": 0.64, "growth_for_these_energies": {"favours_the_defect": "most", "chemical_potentials_from_elements_at_0_K_eV": {"Al": -2.4, "Zr": -4.54}, "in_equilibrium_with": ["solid CuSe from our own calculations", "solid KAlSe₂ from the Materials Project"]}}, "ground_state": {"method": "r²SCAN", "program": "our DFT code", "energy_above_hull_meV_per_atom": 0, "magnetic_order": "none"}, "notes_on_the_results": {"notes": ["Aligned by the mean electrostatic potential, HSE06's valence-band top lies 0.39 eV below r²SCAN's, and its conduction-band bottom 0.11 eV above r²SCAN's, whose gap is 0.51 eV with the supercell's settings. Unless it is said below, a deep level stays put while those edges move, so its depth changes by that edge's shift.", "The level (0/−1) is shallow: no deeper state of its hole was found by a search that began in PBEsol, and a hydrogen-like model with a calculated band mass of 0.44 free-electron masses binds it by under 0.01 eV.", "At a charge of −1, it has 6 Se at 2.60 to 2.66 Å and 4 Cu at 3.39 Å, where Zr had 6 Se at 2.72 Å and 4 Cu at 3.25 Å."]}, "run_times": {"this_property": ["Our DFT code, r²SCAN single point (12 atoms, 48 k-points): 15 s on 4 vCPUs (Intel Xeon Platinum 8488C).", "Our DFT code, HSE06 single point with band energies (12 atoms, 81 k-points, bands at 3 k-points): 5.0 min on 16 vCPUs (Intel Xeon).", "Our DFT code, r²SCAN single point with band energies (12 atoms, 81 k-points, bands at 4 k-points): 9 s on 4 vCPUs (AMD EPYC).", "Our DFT code, r²SCAN DFPT permittivity and Born charges with their ground state (12 atoms, 48 k-points): 2.6 min on 16 vCPUs (AMD EPYC).", "Our DFT code, r²SCAN DFPT Γ-point phonons with their ground state (12 atoms, 48 k-points): 41 min on 16 vCPUs (Intel Xeon).", "pydefect, finite-size charge corrections, 8 runs: 2 to 3 s each on 4 vCPUs (AMD EPYC), summing to 18 s.", "Its runs, timed or not, include those on the perfect crystal, and any on an element, but not those behind its hull of competing phases."]}}